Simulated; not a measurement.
{"formula": "GdYCr2O8", "space_group": "I-4m2", "property": "Mössbauer parameters", "of": {"nucleus": "155Gd"}, "method": {"name": "r²SCAN", "program": "dft", "known_error": "In our tests its isomer shifts missed 17 measured ones by 0.02 mm/s on average, of a range of 0.7."}, "notes": ["The parameters are for atoms at rest. Velocities are for the γ ray of 86.5 keV. They are calculated without the U, on the structure and in the magnetic order that r²SCAN+U gave. The coupling is eQVzz, for the ground level's tabulated quadrupole moment Q of +1270 mb (Stone, IAEA, INDC(NDS)-0833, 2021).", "The isomer shift is against a source in SmPd₃, from the density at the nucleus by a straight line that is fitted to the measured shifts of 17 sites. Thirteen of those sites are in closely related silicides, and none is in an oxide. In our tests on three metals, Vzz was 0.4 to 1.6 times the measured one.", "Spin–orbit coupling is left out, which can move the gradients at and beside Gd. In our tests it moved some heavy elements' by next to nothing, and Bi's in Bi₂Se₃ by over half.", "The gradients are those of the magnetic state, whose order, uneven filling of the orbitals or slight distortion can give a site a gradient or an asymmetry that the structure's symmetry forbids.", "The remaining notes are on the crystal's structure and ground state.", "In our tests on oxides, the gap in r²SCAN with a U missed measured ones by 0.5 eV on average, and was about as often too wide as too narrow.", "r²SCAN+U can choose the wrong magnetic order, or give one to a crystal that really has none."], "caution": "Some of these results are doubtful; see the notes after them.", "structure": {"cell": {"a": 7.154, "c": 6.272}, "sites": [["Gd", "2a", 0, 0, 0], ["Y", "2c", 0, 0.5, 0.25], ["Cr", "2b", 0, 0, 0.5], ["Cr", "2d", 0, 0.5, 0.75], ["O", "8i", 0.184, 0, 0.6712], ["O", "8i", 0.32, 0, 0.0754]], "relaxed_in": "r²SCAN+U (U = 1 eV on Cr)", "starting_structure": "a guess, made by putting other elements into another crystal's structure, and relaxing or resizing it with learned potentials"}, "values": {"sites": {"Gd": {"isomer_shift_mm_per_s": 0.57, "quadrupole_coupling_mm_per_s": 1.44, "Vzz_1e21_V_per_m2": 3.27, "asymmetry": 0, "Vzz_axis": "along c"}}}, "ground_state": {"method": "r²SCAN+U", "program": "dft", "energy_above_hull_meV_per_atom": 4, "magnetic_order": "ferromagnetic"}, "notes_on_the_results": {"notes": ["No hyperfine field is given, since in our tests at Eu and Gd its contact part was 3 to 8 times the whole measured field.", "By the DFT code in r²SCAN the crystal is a metal, with moments of up to 6.89 μB, so these values are of another state than the DFT code's in r²SCAN+U.", "The remaining notes are on the crystal's structure and ground state.", "The electrons with a U may settle in several states, and this is the lowest that a search found in this cell."]}, "run_times": {"this_property": ["r²SCAN single point (12 atoms, 4×4×4 k-mesh, spin-polarised): 55 s on 4 vCPUs (Intel Xeon).", "r²SCAN single point (12 atoms, 576 k-points, spin-polarised): 53 s on 16 vCPUs (Intel Xeon).", "r²SCAN single point with electric field gradients, 2 runs (12 atoms, spin-polarised): 49 s (576 k-points) and 2.0 min (11×11×11 k-mesh) on 16 vCPUs (Intel Xeon).", "Together these used 63 vCPU-minutes."]}}